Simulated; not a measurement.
{"formula": "RuPd4", "space_group": "I4/m", "property": "Mössbauer parameters", "of": {"nucleus": "99Ru"}, "method": {"name": "r²SCAN", "program": "dft", "known_error": "In our tests its isomer shifts missed 11 measured ones by 0.06 mm/s on average, of a range of 1.9."}, "notes": ["The parameters are for atoms at rest. Velocities are for the γ ray of 89.4 keV. The coupling is eQVzz, for the excited level's tabulated quadrupole moment Q of +231 mb (Stone, IAEA, INDC(NDS)-0833, 2021).", "The hyperfine field rests on the calculated magnetic order, leaves out its orbital and dipolar parts, which can be as large, and isn't given as a value. In our tests on two oxides, with parallel spins, it was 0.9 and 2.9 times the measured one.", "The isomer shift is against Ru metal, from the density at the nucleus by a straight line that is fitted to the measured shifts of 11 sites. Four of those are complex ions, which we calculated in salts of our own choice. We haven't compared this nucleus's calculated couplings with measured ones.", "The gradients are those of the magnetic state, whose order, uneven filling of the orbitals or slight distortion can give a site a gradient or an asymmetry that the structure's symmetry forbids.", "The remaining notes are on the crystal's structure and ground state.", "r²SCAN can give a metal moments that are too large, or that the real one lacks, and can choose the wrong order."], "caution": "The crystal's structure or ground state is in some doubt; see the notes after the results.", "structure": {"cell": {"a": 6.185, "c": 3.881}, "sites": [["Ru", "2a", 0, 0, 0], ["Pd", "8h", 0.2027, 0.399, 0]], "relaxed_in": "r²SCAN", "starting_structure": "a guess, made by putting other elements into a structure that a learned potential had relaxed, and scaling its cell"}, "values": {"sites": {"Ru": {"isomer_shift_mm_per_s": -0.28, "quadrupole_coupling_mm_per_s": -0.05, "Vzz_1e21_V_per_m2": -0.66, "asymmetry": 0.05, "Vzz_axis": "at right angles to c (towards a neighbouring Pd)", "contact_hyperfine_field_T": null}}}, "ground_state": {"method": "r²SCAN", "program": "dft", "energy_above_hull_meV_per_atom": 114, "magnetic_order": "antiferromagnetic"}, "notes_on_the_results": {"notes": ["At Ru the calculation gives a contact hyperfine field of size 36.7 T.", "By Löwdin's projections, Ru's d orbitals hold 7.02 electrons, and dxy + dx²−y² − (dxz + dyz)/2 − dz² is −0.03, with z along the axis of Vzz. These counts move charge from anions to cations, so they compare only between sites with like neighbours, and to about 0.03 electron. A positive imbalance makes Vzz more positive, but uneven p orbitals, which aren't counted, often outweigh it.", "The remaining notes are on the crystal's structure and ground state.", "In its magnetic order, a distortion strains the crystal by up to 0.2%, which is averaged out in the structure that is given.", "The ground state leaves out spin–orbit coupling, which is strong on Ru, and can change or remove the moments, and with them the order and any gap."]}, "run_times": {"this_property": ["r²SCAN single point with electric field gradients, 2 runs (10 atoms, spin-polarised): 58 s (1,296 k-points) and 1.8 min (2,904 k-points) on 16 vCPUs (AMD EPYC).", "r²SCAN single point (10 atoms, 648 k-points, spin-polarised): 40 s on 16 vCPUs (AMD EPYC).", "Together these used 55 vCPU-minutes."]}}